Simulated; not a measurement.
{"formula": "NbFeRuGa", "space_group": "F-43m", "property": "band gap", "method": {"name": "HSE06, without phonons or spin–orbit coupling", "program": "dft", "known_error": "In our tests HSE06 closed several narrow gaps, of up to 0.3 eV, and an optical one of 0.75 eV. A zero can also be false where the real crystal has a lower symmetry."}, "notes": ["An atomic sphere holds only a third to three quarters of a 4d or 5d ion's spin.", "The remaining notes are on the crystal's structure and ground state.", "r²SCAN puts the magnetic metals Cr, Fe and Co too low in energy beside many of their compounds, so one that has been made can seem unstable, most of all where that element is among its competing phases.", "r²SCAN can choose the wrong magnetic order, or give one to a crystal that really has none."], "caution": "Some of these results are doubtful; see the notes after them.", "values": {"band_gap_eV": 0.0, "sizes_of_the_largest_moments_within_atomic_spheres_μB": {"Fe": 2.61, "Nb": 0.1}}, "structure": {"cell": {"a": 6.042}, "sites": [["Nb", "4a", 0, 0, 0], ["Fe", "4c", 0.25, 0.25, 0.25], ["Ru", "4d", 0.75, 0.75, 0.75], ["Ga", "4b", 0.5, 0.5, 0.5]], "relaxed_in": "r²SCAN", "starting_structure": "a calculated one from the Open Quantum Materials Database"}, "ground_state": {"method": "r²SCAN", "program": "dft", "energy_above_hull_meV_per_atom": 98, "band_gap_eV": 0.13, "magnetic_order": "antiferromagnetic"}, "notes_on_the_results": {"notes": ["The valence and conduction bands overlap, by at least 0.44 eV.", "The moments change markedly in HSE06: one on Fe is 2.61 μB, against 0.79 μB in r²SCAN.", "The remaining notes are on the crystal's structure and ground state.", "Calculated moments can open a gap as narrow as this crystal's in one that is really a metal, as r²SCAN's do in TaSe₂, though a real gap may also be wider."]}, "run_times": {"this_property": ["HSE06 single point with band energies (8 atoms, 64 k-points, bands at 4 k-points, spin-polarised): 10 min on 16 vCPUs (AMD EPYC).", "HSE06 single point, with its SCF unconverged, 2 runs (8 atoms, 64 k-points, spin-polarised): 32 to 55 s each on 16 vCPUs (AMD EPYC).", "Together these used 3.1 vCPU-hours."]}}